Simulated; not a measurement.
{"formula": "C6H15N3O9", "space_group": "P2_1", "property": "orbital make-up of the electronic states", "method": {"name": "r²SCAN+rVV10, with Löwdin's projections of the states", "program": "our DFT code", "known_error": "In our tests on 61 crystals, our DFT code and VASP agreed within 0.05 eV on a centre and 1 point on a share nine times in ten, but another choice of orbitals often changes a share by 10 to 60% of itself, and typically moves a centre by 0.1 eV, or by 0.3 for an early metal's d and 0.7 for a metal's p."}, "notes": ["Our DFT code projects the states on free atoms' orbitals, made orthogonal by Löwdin's method, and our own script averages over energy, so counts and shares are approximate.", "A shell's centre is the mean energy of the middle 80% of its filled states, over all its element's atoms, and its marks are the means around their 10% and 90% points. Its count includes its share of the bonds, so a formally empty shell has one too.", "What a shell has below the lowest energy that is counted, as in the 2s bands of N, O and F, is left out, so its count can be short.", "Energies are from the valence-band top, and states are counted down to −12 eV. A shell may have gaps between its marks, so its centre is a mean and needn't be a level. Weight in a distant band can pull a mark far out, and the centre too.", "The shares of the highest filled and the lowest empty state are means over any states that are degenerate with them. Those within 0.3 eV can differ, since a flatter band nearby can outweigh that state.", "The rest of the states lies in shells that aren't named, such as most elements' outer s, or in no orbital, as between the atoms.", "The remaining notes are on the crystal's structure and ground state.", "In a crystal of molecules, the gap in r²SCAN+rVV10 was typically 35 to 45% narrower than by G₀W₀ in our tests."], "structure": {"cell": {"a": 5.847, "b": 8.011, "c": 11.343, "beta": 99.74}, "sites": [["C", "2a", 0.0478, 0, 0.3626], ["C", "2a", 0.2329, 0.8892, 0.4337], ["C", "2a", 0.3001, 0.15, 0.8502], ["C", "2a", 0.3552, 0.1822, 0.9837], ["C", "2a", 0.3897, 0.6492, 0.966], ["C", "2a", 0.4601, 0.8988, 0.3846], ["H", "2a", 0.0332, 0.1184, 0.0251], ["H", "2a", 0.139, 0.5163, 0.8013], ["H", "2a", 0.1145, 0.9357, 0.5943], ["H", "2a", 0.1151, 0.17, 0.8179], ["H", "2a", 0.1696, 0.7605, 0.4275], ["H", "2a", 0.222, 0.9524, 0.0324], ["H", "2a", 0.2564, 0.0981, 0.1382], ["H", "2a", 0.2304, 0.9173, 0.8195], ["H", "2a", 0.3303, 0.0605, 0.5721], ["H", "2a", 0.2918, 0.328, 0.4884], ["H", "2a", 0.3186, 0.3125, 0.002], ["H", "2a", 0.3844, 0.8605, 0.6136], ["H", "2a", 0.3977, 0.2397, 0.8066], ["H", "2a", 0.4206, 0.8743, 0.2888], ["H", "2a", 0.4655, 0.5238, 0.6025], ["O", "2a", 0.0079, 0.958, 0.25], ["O", "2a", 0.0474, 0.6126, 0.5915], ["O", "2a", 0.0683, 0.3628, 0.177], ["O", "2a", 0.1793, 0.449, 0.3599], ["O", "2a", 0.2407, 0.716, 0.0179], ["O", "2a", 0.3518, 0.5554, 0.8752], ["O", "2a", 0.3678, 0.9867, 0.8216], ["O", "2a", 0.3653, 0.2497, 0.2869], ["O", "2a", 0.3759, 0.2788, 0.5623], ["N", "2a", 0.204, 0.3539, 0.2734], ["N", "2a", 0.2055, 0.0787, 0.0483], ["N", "2a", 0.2686, 0.9389, 0.5615]], "relaxed_in": "r²SCAN+rVV10", "starting_structure": "a measured one from the Crystallography Open Database"}, "values": {"filled_shells": {"C 2p": {"electrons_per_atom": 2.4, "centre_eV": -5.28, "lower_mark_eV": -9.0, "upper_mark_eV": -1.8}, "H 1s": {"electrons_per_atom": 0.5, "centre_eV": -6.11, "lower_mark_eV": -10.0, "upper_mark_eV": -2.1}, "O 2p": {"electrons_per_atom": 4.7, "centre_eV": -3.14, "lower_mark_eV": -8.0, "upper_mark_eV": -0.4}, "N 2p": {"electrons_per_atom": 3.2, "centre_eV": -7.23, "lower_mark_eV": -8.8, "upper_mark_eV": -4.2}}, "shares_within_0.3_eV_of_the_valence_band_top_percent": {"O 2p": 86, "C 2p": 8, "N 2p": 2, "H 1s": 2, "the rest": 2}, "shares_within_0.3_eV_of_the_conduction_band_bottom_percent": {"O 2p": 55, "N 2p": 38, "H 1s": 2, "C 2p": 1, "the rest": 4}, "shares_of_the_highest_filled_state_percent": {"O 2p": 77, "C 2p": 13, "N 2p": 6, "H 1s": 1, "the rest": 3}, "shares_of_the_lowest_empty_state_percent": {"O 2p": 53, "N 2p": 38, "H 1s": 3, "C 2p": 1, "the rest": 5}}, "ground_state": {"method": "r²SCAN+rVV10", "program": "our DFT code", "energy_above_hull_meV_per_atom": 260, "magnetic_order": "none"}, "run_times": {"this_property": ["Our DFT code, r²SCAN+rVV10 single point with density of states (66 atoms, 45 k-points, 350-point k-mesh for the density of states): 4.3 min on 16 vCPUs (Intel Xeon)."]}}